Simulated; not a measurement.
{"formula": "Li2CoW2O8", "space_group": "P-1", "property": "orbital make-up of the electronic states", "method": {"name": "r²SCAN+U (U = 2.3 eV on Co and 3 eV on W), with Löwdin's projections of the states", "program": "our DFT code", "known_error": "In our tests on eleven compounds of Cr to Ni, VASP's U, which acts on other orbitals than our DFT code's, gave the d states 1 to 9 points more of the valence edge, in one made the lowest empty state another band's, and moved the d states' centre up by up to 0.4 eV and the anion's p down by up to 0.6 in the five where those were compared, while another choice of orbitals often changes a share by 10 to 60% of itself."}, "notes": ["Our DFT code projects the states on free atoms' orbitals, made orthogonal by Löwdin's method, and our own script averages over energy, so counts and shares are approximate.", "A shell's centre is the mean energy of the middle 80% of its filled states, over all its element's atoms, and its marks are the means around their 10% and 90% points. Its count includes its share of the bonds, so a formally empty shell has one too.", "What a shell has below the lowest energy that is counted, as in the 2s bands of N, O and F, is left out, so its count can be short.", "Energies are from the valence-band top, and states are counted down to −12 eV. A shell may have gaps between its marks, so its centre is a mean and needn't be a level. Weight in a distant band can pull a mark far out, and the centre too.", "The U lowers the filled states of the shell that it acts on and raises the empty ones, so these figures depend on its size.", "The shares of the highest filled and the lowest empty state are means over any states that are degenerate with them. Those within 0.3 eV can differ, since a flatter band nearby can outweigh that state.", "The rest of the states lies in shells that aren't named, such as most elements' outer s, or in no orbital, as between the atoms. Most metals' empty p shells aren't projected on, so their neighbours' counts and shares take in part of that weight.", "These states are calculated without spin–orbit coupling, which would split W 5d.", "The remaining notes are on the crystal's structure and ground state.", "In our tests on oxides, the gap in r²SCAN with a U missed measured ones by 0.5 eV on average, and was about as often too wide as too narrow.", "r²SCAN+U can choose the wrong magnetic order, or give one to a crystal that really has none."], "caution": "The crystal's structure or ground state is in some doubt; see the notes after the results.", "structure": {"cell": {"a": 4.924, "b": 5.623, "c": 5.865, "alpha": 108.88, "beta": 91.54, "gamma": 115.61}, "sites": [["Li", "2i", 0.4692, 0.9301, 0.2549], ["Co", "1a", 0, 0, 0], ["W", "2i", 0.2366, 0.4657, 0.6658], ["O", "2i", 0.0137, 0.7522, 0.1922], ["O", "2i", 0.0507, 0.7215, 0.6663], ["O", "2i", 0.4571, 0.2769, 0.5432], ["O", "2i", 0.4697, 0.2414, 0.0781]], "relaxed_in": "r²SCAN+U (U = 2.3 eV on Co and 3 eV on W)", "starting_structure": "a measured one from the Crystallography Open Database"}, "values": {"filled_shells": {"Co 3d": {"electrons_per_atom": 7.1, "centre_eV": -2.33, "lower_mark_eV": -5.2, "upper_mark_eV": -0.2}, "W 5d": {"electrons_per_atom": 3.0, "centre_eV": -4.69, "lower_mark_eV": -6.0, "upper_mark_eV": -2.4}, "O 2p": {"electrons_per_atom": 4.9, "centre_eV": -3.1, "lower_mark_eV": -5.6, "upper_mark_eV": -1.1}}, "shares_within_0.3_eV_of_the_valence_band_top_percent": {"Co 3d": 69, "O 2p": 28, "W 5d": 2, "the rest": 1}, "shares_within_0.3_eV_of_the_conduction_band_bottom_percent": {"W 5d": 45, "Co 3d": 36, "O 2p": 15, "the rest": 4}, "shares_of_the_highest_filled_state_percent": {"Co 3d": 70, "O 2p": 28, "W 5d": 1, "the rest": 1}, "shares_of_the_lowest_empty_state_percent": {"W 5d": 42, "Co 3d": 41, "O 2p": 13, "the rest": 4}}, "ground_state": {"method": "r²SCAN+U", "program": "our DFT code", "energy_above_hull_meV_per_atom": 0, "magnetic_order": "antiferromagnetic"}, "notes_on_the_results": {"notes": ["The remaining notes are on the crystal's structure and ground state.", "The electrons with a U may settle in several states, and this is the lowest that a search found in this cell."]}, "run_times": {"this_property": ["Our DFT code, r²SCAN+U single point with density of states (26 atoms, 80 k-points, 720-point k-mesh for the density of states, spin-polarised): 3.3 min on 16 vCPUs (AMD EPYC)."]}}